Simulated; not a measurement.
{"formula": "CsPu2F7", "space_group": "Cmmm", "property": "refractive index and optical absorption", "method": {"name": "r²SCAN by independent particles, moved to HSE06's gap, without excitons, local fields, phonons or spin–orbit coupling", "program": "dft", "known_error": "We have no test on magnets, and in our tests on 54 other crystals with direct gaps over 1.2 eV, it missed the refractive index measured below the gap by 3% on average."}, "notes": ["Spin–orbit coupling, which is left out, splits a partly filled f shell, and may change the gap and this spectrum markedly.", "The onsets share the error of HSE06's gap. We have no test on such magnets, and in our tests on four magnetic dioxides of actinides HSE06 missed the measured gap by 0.3 eV on average.", "The remaining notes are on the crystal's structure and ground state.", "A partly filled 5f shell has several states in r²SCAN, and a calculation can end in one that is up to 0.1 eV per atom above the lowest, with another gap and another ranking of the magnetic orders.", "r²SCAN puts the filled 5f levels of plutonium too high and the empty ones too low, so the real gap may be much wider than r²SCAN's, as it was by 1.5 to 2 eV in our tests of three dioxides.", "With spin–orbit coupling a gap in r²SCAN is usually too narrow, so it needn't be nearer the real one than the gap without.", "r²SCAN can choose the wrong magnetic order, or give one to a crystal that really has none."], "caution": "Some of these results are doubtful; see the notes after them.", "values": {"refractive_index_at_long_wavelengths": 1.5, "electronic_permittivity": 2.25, "refractive_index_at_589_nm": 1.51, "birefringence_at_long_wavelengths": 0.005, "birefringence_at_589_nm": 0.005, "abbe_number": 69, "onset_of_direct_absorption_at_1_per_μm_eV": 4.07, "onset_above_band_gap_eV": 0.19, "onset_of_direct_absorption_at_10_per_μm_eV": 6.86, "direct_absorption_at_589_nm_per_μm": 0, "efficiency_of_an_ideal_solar_cell_0.5_μm_thick_by_direct_absorption_percent": 0.0}, "structure": {"cell": {"a": 7.347, "b": 12.146, "c": 4.573}, "sites": [["Cs", "2a", 0, 0, 0], ["Pu", "4j", 0, 0.3096, 0.5], ["F", "2c", 0.5, 0, 0.5], ["F", "4i", 0, 0.2985, 0], ["F", "8q", 0.1869, 0.1485, 0.5]], "relaxed_in": "r²SCAN", "starting_structure": "a calculated one from the Alexandria database"}, "ground_state": {"method": "r²SCAN", "program": "dft", "energy_above_hull_meV_per_atom": 50, "magnetic_order": "antiferromagnetic"}, "notes_on_the_results": {"notes": ["Every transition is moved up by 2.64 eV, which makes the least direct gap 3.89 eV, as in HSE06. That is also its band gap.", "The transition across r²SCAN's least direct gap is forbidden or nearly so: its Kane energy 2|p|²/m is under 0.01 eV. No transition at that point up to 3.0 eV higher has a mean Kane energy of 1 eV.", "Some polarisation reaches 1 per μm at 4.06 eV, but from 4.78 to 5.82 eV none does, and only at 6.18 eV do they all. By axis, it is first reached at 4.27 eV along a, 4.06 eV along b and 6.15 eV along c. In between, the strongest absorption falls back to 0.00 per μm, at 5.14 eV.", "Up to 11 eV, the mean ε₂, smoothed by 0.1 eV, has peaks of 1.2 at 7.1 eV, 0.53 at 9.4 eV and 0.69 at 10.4 eV.", "The shift exceeds the gap that it corrects, so the strength of the absorption near the edge is uncertain. Where that absorption is strong, the index is uncertain too, even at long wavelengths. In a magnet one shift for all transitions is crude, and those within an ion's own shell, which colour many such crystals, are missing. With Pu, spin–orbit coupling could lower the edge by anything from almost nothing to about 1.2 eV, and no value from this spectrum is corrected for that. If p, d or f levels of Pu form a band edge, spin–orbit coupling mixes them, which can brighten a weak or forbidden transition, though not one that parity forbids, and can shrink the spread between polarisations. r²SCAN misplaces the f levels of Pu, so the transitions from or to them are unreliable.", "A weaker band lies below the main absorption, and the onset at 1 per μm may be either's.", "The remaining notes are on the crystal's structure and ground state.", "The ground state's moments on plutonium are the spins alone, without the orbital moments that spin–orbit coupling brings. The real moments on plutonium, and their order, may be quite different, or they may vanish."]}, "run_times": {"this_property": ["HSE06 single point with band energies, 2 runs (20 atoms, 3×3×3 k-mesh, bands at 5 k-points, spin-polarised): 4.9 to 11 min each on 16 vCPUs.", "PBEsol+U single point, 2 runs (20 atoms, 2×2×2 k-mesh, spin-polarised): 15 to 18 s each on 4 vCPUs (Intel Xeon).", "PBEsol+U search for the lowest filling of the orbitals (20 atoms, 2×2×2 k-mesh, spin-polarised, light settings): 65 s on 4 vCPUs (Intel Xeon).", "r²SCAN single point with independent-particle optics, 2 runs (20 atoms, 96 k-points, spin-polarised): 35 s (1 k-point for the optics, 77 empty bands) and 6.8 min (126 empty bands, k·p interpolation between the k-points) on 16 vCPUs.", "Together these used 6.2 vCPU-hours."]}}